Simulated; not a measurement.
{"formula": "Rb6UMo4O18", "space_group": "C2/c", "property": "electric field gradients and quadrupole couplings", "method": {"name": "r²SCAN", "program": "dft", "known_error": "In our tests on 74 crystals, 83 quadrupole couplings of various elements lay typically 10% from the measured ones, and within 25% four times in five, though small ones can be far off."}, "notes": ["The gradients are for atoms at rest. Vzz is the tensor's principal value of largest size. A coupling is the size of eQVzz/h, for the isotope's tabulated quadrupole moment Q (Stone, IAEA, INDC(NDS)-0833, 2021). A site's number counts its element's sites in the structure's order. The gradients are calculated with harder PAW data than usual, which can change the gradients at elements other than U by about a tenth.", "Spin–orbit coupling is left out, which can move the gradients at and beside U. In our tests it moved some heavy elements' by next to nothing, and Bi's in Bi₂Se₃ by over half.", "The remaining notes are on the crystal's structure and ground state.", "Where empty 5f levels set the gap, that in r²SCAN can be far narrower than a hybrid functional's, and we haven't tested it against measurement.", "With spin–orbit coupling a gap in r²SCAN is usually too narrow, so it needn't be nearer the real one than the gap without."], "caution": "Some of these results are doubtful; see the notes after them.", "structure": {"cell": {"a": 17.332, "b": 11.522, "c": 13.984, "beta": 127.67}, "sites": [["Rb", "4e", 0, 0.1822, 0.25], ["Rb", "4e", 0, 0.508, 0.25], ["Rb", "8f", 0.1407, 0.1753, 0.8361], ["Rb", "8f", 0.2126, 0.3613, 0.6671], ["U", "4a", 0, 0, 0], ["Mo", "8f", 0.064, 0.3139, 0.0452], ["Mo", "8f", 0.2381, 0.0596, 0.572], ["O", "8f", 0.0039, 0.0394, 0.877], ["O", "8f", 0.0104, 0.3057, 0.8909], ["O", "8f", 0.0168, 0.384, 0.4385], ["O", "8f", 0.0808, 0.1639, 0.101], ["O", "8f", 0.1432, 0.0955, 0.5889], ["O", "8f", 0.1671, 0.3399, 0.3499], ["O", "8f", 0.1769, 0.3839, 0.1241], ["O", "8f", 0.1869, 0.0636, 0.419], ["O", "8f", 0.2157, 0.4189, 0.8747]], "relaxed_in": "r²SCAN", "starting_structure": "a calculated one from the Materials Project"}, "values": {"sites": {"Rb1": {"Vzz_1e21_V_per_m2": -4.34, "asymmetry": 0.94, "isotope": "87Rb", "quadrupole_coupling_size_MHz": 14.0, "highest_NQR_line_MHz": 7.98}, "Rb2": {"Vzz_1e21_V_per_m2": 3.92, "asymmetry": 0.68, "isotope": "87Rb", "quadrupole_coupling_size_MHz": 12.6, "highest_NQR_line_MHz": 6.79}, "Rb3": {"Vzz_1e21_V_per_m2": 3.43, "asymmetry": 0.97, "isotope": "87Rb", "quadrupole_coupling_size_MHz": 11.1, "highest_NQR_line_MHz": 6.35}, "Rb4": {"Vzz_1e21_V_per_m2": 2.19, "asymmetry": 0.17, "isotope": "87Rb", "quadrupole_coupling_size_MHz": 7.06, "highest_NQR_line_MHz": 3.55}, "U": {"Vzz_1e21_V_per_m2": 81.7, "asymmetry": 0.09, "Vzz_axis": "towards a neighbouring O"}, "Mo1": {"Vzz_1e21_V_per_m2": -3.72, "asymmetry": 0.84, "isotope": "95Mo", "quadrupole_coupling_size_MHz": 1.98, "highest_NQR_line_MHz": 0.537}, "Mo2": {"Vzz_1e21_V_per_m2": 2.03, "asymmetry": 0.69, "isotope": "95Mo", "quadrupole_coupling_size_MHz": 1.08, "highest_NQR_line_MHz": 0.301}, "O1": {"Vzz_1e21_V_per_m2": 1.15, "asymmetry": 0.54, "isotope": "17O", "quadrupole_coupling_size_MHz": 0.711, "highest_NQR_line_MHz": 0.203}, "O2": {"Vzz_1e21_V_per_m2": -1.82, "asymmetry": 0.93, "isotope": "17O", "quadrupole_coupling_size_MHz": 1.13, "highest_NQR_line_MHz": 0.301}, "O3": {"Vzz_1e21_V_per_m2": -2.05, "asymmetry": 0.75, "isotope": "17O", "quadrupole_coupling_size_MHz": 1.27, "highest_NQR_line_MHz": 0.351}, "O4": {"Vzz_1e21_V_per_m2": 3.12, "asymmetry": 0.52, "isotope": "17O", "quadrupole_coupling_size_MHz": 1.93, "highest_NQR_line_MHz": 0.553}, "O5": {"Vzz_1e21_V_per_m2": 2.59, "asymmetry": 0.79, "isotope": "17O", "quadrupole_coupling_size_MHz": 1.6, "highest_NQR_line_MHz": 0.44}, "O6": {"Vzz_1e21_V_per_m2": -1.73, "asymmetry": 0.89, "isotope": "17O", "quadrupole_coupling_size_MHz": 1.07, "highest_NQR_line_MHz": 0.288}, "O7": {"Vzz_1e21_V_per_m2": -1.89, "asymmetry": 0.93, "isotope": "17O", "quadrupole_coupling_size_MHz": 1.17, "highest_NQR_line_MHz": 0.312}, "O8": {"Vzz_1e21_V_per_m2": -2.01, "asymmetry": 0.73, "isotope": "17O", "quadrupole_coupling_size_MHz": 1.24, "highest_NQR_line_MHz": 0.344}, "O9": {"Vzz_1e21_V_per_m2": -1.61, "asymmetry": 0.8, "isotope": "17O", "quadrupole_coupling_size_MHz": 0.996, "highest_NQR_line_MHz": 0.272}}}, "ground_state": {"method": "r²SCAN", "program": "dft", "energy_above_hull_meV_per_atom": 0, "magnetic_order": "none"}, "notes_on_the_results": {"notes": ["Among the atoms of U, Vzz lies along 2 different directions.", "Where the asymmetry is near 1, Vzz's sign and axis say little.", "The remaining notes are on the crystal's structure and ground state.", "The ground state's band edges weren't searched for again with spin–orbit coupling, so its gap with that may be too wide."]}, "run_times": {"this_property": ["r²SCAN single point with electric field gradients (58 atoms, 45 k-points, 800 eV cutoff): 3.5 min on 16 vCPUs (AMD EPYC)."]}}